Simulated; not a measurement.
{"formula": "BeP2", "space_group": "C2/c", "property": "self-trapping of a carrier as a small polaron", "of": {"carrier": "electron"}, "method": {"name": "r²SCAN supercell at one k-point, searched from several distortions in PBEsol, with the carrier's self-interaction avoided by taking its energy from an orbital of the distorted, neutral cell and its forces from a run with a twentieth of it", "program": "VASP 6.6.1, with our DFT code for the permittivities", "known_error": "In 34 cases in oxides and halides, of which only three were free holes, it agreed with measurement on whether a carrier traps itself."}, "notes": ["A starting distortion around a single atom was calculated for Be, and for no other element.", "Only a few of the crystal's bonds and sites were distorted, so a trap elsewhere isn't ruled out."], "structure": {"cell": {"a": 10.041, "b": 10.04, "c": 7.923, "beta": 108.42}, "sites": [["Be", "8f", 0.0835, 0.1864, 0.0765], ["Be", "8f", 0.1703, 0.4394, 0.4269], ["P", "4e", 0, 0.067, 0.25], ["P", "4e", 0, 0.5578, 0.25], ["P", "8f", 0.0807, 0.312, 0.5796], ["P", "8f", 0.1659, 0.064, 0.9158], ["P", "8f", 0.2462, 0.3122, 0.2531]], "relaxed_in": "r²SCAN", "starting_structure": "a calculated one from the Materials Project"}, "values": {"trapping_energy_eV": 0.0}, "ground_state": {"method": "r²SCAN", "program": "our DFT code", "energy_above_hull_meV_per_atom": 0, "magnetic_order": "none"}, "notes_on_the_results": {"notes": ["The supercell has 72 atoms, and its images lie 10.0 Å apart. In that cell, at one mean-value k-point, away from Γ, VASP relaxed two starting distortions with PBEsol, in which none bound the electron, and then the likeliest of them with r²SCAN. In r²SCAN, at that k-point, the undistorted cell's lowest empty orbital is 89% on P and 11% on Be, counting only what lies within spheres about the atoms, which would miss much of it if it is s-like.", "No self-trapped electron was found. From the likeliest starting structure it spread too far to count as localised in both functionals, even when the forces that it exerts on the atoms were artificially increased. So the trapping energy is given as 0. A large polaron, wider than the cell, isn't ruled out.", "The remaining notes are on the crystal's structure and ground state.", "At its size, the gap in r²SCAN is typically 20 to 40% too narrow, by our tests, and can be under half the real one."]}, "run_times": {"this_property": ["Our DFT code, r²SCAN single point (24 atoms, 32 k-points): 19 s on 4 vCPUs (Intel Xeon).", "Our DFT code, r²SCAN DFPT Γ-point phonons, permittivity and Born charges with their ground state (24 atoms, 60 k-points, further k-points of its own for the field's response): 52 s on 16 vCPUs (AMD EPYC)."]}}